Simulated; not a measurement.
{"formula": "Y2FeGe2", "space_group": "C2/m", "property": "band gap", "method": {"name": "HSE06, without phonons or spin–orbit coupling", "program": "dft", "known_error": "In our tests HSE06 closed several narrow gaps, of up to 0.3 eV, and an optical one of 0.75 eV. A zero can also be false where the real crystal has a lower symmetry."}, "notes": ["The remaining notes are on the crystal's structure and ground state.", "r²SCAN puts the magnetic metals Cr, Fe and Co too low in energy beside many of their compounds, so one that has been made can seem unstable, most of all where that element is among its competing phases.", "r²SCAN can give a metal moments that are too large, or that the real one lacks, and can choose the wrong order."], "caution": "The crystal's structure or ground state is in some doubt; see the notes after the results.", "values": {"band_gap_eV": 0.0}, "structure": {"cell": {"a": 10.72, "b": 4.22, "c": 10.243, "beta": 118.34}, "sites": [["Y", "4i", 0.0021, 0, 0.3295], ["Y", "4i", 0.1862, 0, 0.1067], ["Fe", "4i", 0.2777, 0, 0.6353], ["Ge", "4i", 0.3477, 0, 0.4312], ["Ge", "4i", 0.4873, 0, 0.1232]], "relaxed_in": "r²SCAN", "starting_structure": "a calculated one from the Open Quantum Materials Database"}, "ground_state": {"method": "r²SCAN", "program": "dft", "energy_above_hull_meV_per_atom": 56, "band_gap_eV": 0.0, "magnetic_order": "antiferromagnetic"}, "notes_on_the_results": {"notes": ["The remaining notes are on the crystal's structure and ground state.", "In its magnetic order, a distortion shifts atoms by up to 0.04 Å, which is averaged out in the structure that is given."]}, "run_times": {"this_property": ["HSE06 single point with band energies (20 atoms, 48 k-points, bands at 10 k-points, spin-polarised): 3.5 min on 32 vCPUs (AMD EPYC).", "HSE06 single point (20 atoms, 48 k-points, spin-polarised): 2.5 min on 32 vCPUs (AMD EPYC).", "Together these used 3.2 vCPU-hours."]}}